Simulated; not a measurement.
{"formula": "LaMnAsO", "space_group": "P4/nmm", "property": "band gap and magnetic moments under pressure", "method": {"name": "r²SCAN, from cells of slightly less and more volume with the shape and atoms relaxed, at 0 K", "program": "dft", "known_error": "In our tests of r²SCAN on nine mostly stiff crystals without moments, the gap's dE/d ln V was on average 1.0 eV from the measured one and its dE/dP 7 meV per GPa, though a soft crystal's error per GPa can be many times that, and those tests say nothing of a magnet's slopes."}, "notes": ["The remaining notes are on the crystal's structure and ground state.", "r²SCAN can choose the wrong magnetic order, or give one to a crystal that really has none."], "caution": "Some of these results are doubtful; see the notes after them.", "structure": {"origin_choice": 2, "cell": {"a": 4.118, "c": 9.075}, "sites": [["La", "2c", 0.25, 0.25, 0.3675], ["Mn", "2a", 0.75, 0.25, 0], ["As", "2c", 0.25, 0.25, 0.835], ["O", "2b", 0.75, 0.25, 0.5]], "relaxed_in": "r²SCAN", "starting_structure": "a calculated one from the Open Quantum Materials Database"}, "values": {"gap_slope_with_pressure_meV_per_GPa": -12.0, "gap_slope_with_log_volume_eV": 0.86, "least_direct_gap_slope_with_log_volume_eV": 0.86, "log_moment_slope_with_log_volume": 0.33, "hydrostatic_bulk_modulus_GPa": 71.9}, "ground_state": {"method": "r²SCAN", "program": "dft", "energy_above_hull_meV_per_atom": 0, "band_gap_eV": 1.02, "magnetic_order": "antiferromagnetic"}, "notes_on_the_results": {"notes": ["With 2% less and more volume (steps of 0.02 in ln V), and the shape and atoms relaxed, in the same magnetic order, the pressure changes by +1.50 and −1.38 GPa, which is a bulk modulus of 71.9 GPa. Each 1% of volume changes a by 0.25% and c by 0.50%.", "The r²SCAN gap changes by −18 meV when squeezed and by +16 meV when stretched, so dE/d ln V is 0.86 eV and dE/dP is −12.0 meV per GPa.", "The least direct gap changes by −18 meV when squeezed and by +17 meV when stretched, so its dE/d ln V is 0.86 eV and its dE/dP is −12.0 meV per GPa.", "The integral of the spin density's size, which is 1.10 μB per atom, changes by −0.68% when squeezed and by +0.65% when stretched, so d ln m/d ln V is 0.33.", "A slope of under 1 eV in the volume is within the method's error, so even its sign is unsure.", "The remaining notes are on the crystal's structure and ground state.", "Without a U, the gap in r²SCAN of a compound with moments on an open d shell can be several times too narrow."]}, "run_times": {"this_property": ["r²SCAN relaxation in a fixed cell, 5 runs (8 atoms, 256 k-points, spin-polarised): from 10 s (2 steps) to 22 s (3 steps) on 16 vCPUs (AMD EPYC), summing to 84 s.", "r²SCAN single point with band energies, 3 runs (8 atoms, 256 k-points, bands at 25 k-points, spin-polarised): 20 to 22 s each on 4 vCPUs (AMD EPYC), summing to 62 s.", "Together these used 27 vCPU-minutes."]}}